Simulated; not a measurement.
{"series": "CH2C(CH)OH*, on the clean faces of conductors", "what_changes": "the face", "about": "These values are gathered from the members' own records, and the series may have further members that aren't given here. A pair of members is compared in the methods that have both. The methods disagree on it if two put it in opposite orders, each by more than any stated margin, and it's otherwise too close to tell if one is within that margin. Signs are counted likewise. A percentage is null where the mean size is within the margin. Agreement between methods doesn't show that they're right.", "quantities": [{"quantity": "the energy of 3 CH4(g) + H2O(g) → CH2C(CH)OH* + 5 H2(g), in eV", "methods_and_checks": ["Plane-wave PAW DFT. rev-vdW-DF2 made the structures and vibrations, from starts that learned potentials proposed, and r²SCAN+rVV10, optB88-vdW and RPBE are single points on those structures. optB88-vdW is close kin to rev-vdW-DF2, so their agreement shows little, and RPBE has no dispersion, so it binds large fragments too weakly. A star marks what is adsorbed. Each fragment is alone in its cell on a clean face, where a film that grows is crowded and rough. Energies are electronic, with no zero-point energy unless they say so. Against 9 binding energies of H, O and small molecules on Ru, Rh and Ir, derived from measurements, the mean absolute error was 0.33 eV (29% of the mean size) in rev-vdW-DF2, 0.49 (43%) in r²SCAN+rVV10, 0.33 (29%) in optB88-vdW and 0.29 (25%) in RPBE. In rev-vdW-DF2, all of them were too strong. RPBE's error is mostly that of NH₃ and two alkanes, which it binds too weakly or not at all. In rev-vdW-DF2, 7 differences between them of over 0.2 eV (0.61 on average) were 25% off, and 100% had the right sign. So rev-vdW-DF2 missed our pass mark (0.2 eV and 25%, with differences under 50% off and 85% right in sign). Trends between faces are barely tested. No measured case had a halogen, a precursor or a large ligand, or was on Mo or a compound."], "members": [{"member": "Cu(111)", "rev-vdW-DF2": 4.25, "r²SCAN+rVV10": 4.31, "optB88-vdW": 4.28, "RPBE": 5.63}, {"member": "Ir(111)", "rev-vdW-DF2": 2.48, "r²SCAN+rVV10": 2.63, "optB88-vdW": 2.56, "RPBE": 3.95}, {"member": "Ni(111)", "rev-vdW-DF2": 3.01, "r²SCAN+rVV10": 3.28, "optB88-vdW": 3.1, "RPBE": 4.58}, {"member": "Pt(111)", "rev-vdW-DF2": 2.7, "r²SCAN+rVV10": 2.83, "optB88-vdW": 2.76, "RPBE": 4.23}, {"member": "Rh(111)", "rev-vdW-DF2": 2.7, "r²SCAN+rVV10": 2.89, "optB88-vdW": 2.76, "RPBE": 4.19}, {"member": "Ru(0001)", "rev-vdW-DF2": 2.42, "r²SCAN+rVV10": 2.61, "optB88-vdW": 2.57, "RPBE": 3.98}, {"member": "Ru(10-11)", "rev-vdW-DF2": 2.11, "r²SCAN+rVV10": 2.25, "optB88-vdW": 2.28, "RPBE": 3.65}, {"member": "Ru(10-15)", "rev-vdW-DF2": 2.23, "r²SCAN+rVV10": 2.4, "optB88-vdW": 2.31, "RPBE": 3.9}], "agreement": {"margin": 0.05, "all methods but RPBE": {"on_each_member's_sign": {"agree": 8, "disagree": 0}, "on_each_pair's_order": {"agree": 25, "disagree": 0, "too_close_to_tell": 3}}, "all methods": {"on_each_member's_sign": {"agree": 8, "disagree": 0}, "on_each_pair's_order": {"agree": 24, "disagree": 0, "too_close_to_tell": 4}}, "r²SCAN+rVV10 against rev-vdW-DF2": {"on_each_member's_sign": {"agree": 8, "disagree": 0}, "on_each_pair's_order": {"agree": 26, "disagree": 0, "too_close_to_tell": 2}, "mean_difference": 0.162, "mean_absolute_difference_as_percent_of_the_mean_size": 5.9, "mean_absolute_difference_in_changes_between_members_as_percent_of_their_mean_size": 9.7}, "optB88-vdW against rev-vdW-DF2": {"on_each_member's_sign": {"agree": 8, "disagree": 0}, "on_each_pair's_order": {"agree": 25, "disagree": 0, "too_close_to_tell": 3}, "mean_difference": 0.09, "mean_absolute_difference_as_percent_of_the_mean_size": 3.3, "mean_absolute_difference_in_changes_between_members_as_percent_of_their_mean_size": 7.6}, "RPBE against rev-vdW-DF2": {"on_each_member's_sign": {"agree": 8, "disagree": 0}, "on_each_pair's_order": {"agree": 25, "disagree": 0, "too_close_to_tell": 3}, "mean_difference": 1.53, "mean_absolute_difference_as_percent_of_the_mean_size": 55.8, "mean_absolute_difference_in_changes_between_members_as_percent_of_their_mean_size": 13.8}}}]}